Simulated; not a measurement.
{"formula": "Na2HfSnSe4", "space_group": "P2/m", "property": "relaxed structure and formation energy", "method": {"name": "r²SCAN+rVV10", "program": "dft"}, "notes": ["A learned potential took the relaxation's first steps, and DFT finished it. No distortion of lower symmetry was looked for, except any that an order of spins or orbitals brings, so the crystal may be unstable against one.", "The values with spin–orbit coupling rest on a further run, with no atom moved. All the others leave it out.", "The hull is built from a list of measured and predicted phases of these elements, in the same method. Most of those were relaxed by a learned potential and then loosely by DFT, which in a few left the potential's cell as it was.", "In our tests the cohesive energies of 22 transition metals missed by 0.4 eV per atom on average, and a compound carries its elements' errors in proportion.", "A label such as Na1 counts that element's sites, in the structure's order.", "The formation energy is relative to bcc Na, hcp Hf, grey Sn and trigonal Se.", "Our list of phases has no other structure of this formula, so none was compared."], "caution": "Some of these results are doubtful; see the notes after them.", "structure": {"cell": {"a": 7.117, "b": 3.995, "c": 7.219, "beta": 108.12}, "sites": [["Na", "1a", 0, 0, 0], ["Na", "1f", 0, 0.5, 0.5], ["Hf", "1e", 0.5, 0.5, 0], ["Sn", "1g", 0.5, 0, 0.5], ["Se", "2m", 0.2786, 0, 0.7786], ["Se", "2n", 0.2704, 0.5, 0.229]], "relaxed_in": "r²SCAN+rVV10", "before_relaxation": {"source": "a calculated one from the Alexandria database", "space_group": "P2/m", "cell": {"a": 7.266, "b": 4.031, "c": 7.29, "beta": 107.99}, "sites": [["Na", "1a", 0, 0, 0], ["Na", "1f", 0, 0.5, 0.5], ["Hf", "1e", 0.5, 0.5, 0], ["Sn", "1g", 0.5, 0, 0.5], ["Se", "2m", 0.2822, 0, 0.7804], ["Se", "2n", 0.2736, 0.5, 0.2284]]}}, "values": {"formation_energy_eV_per_atom": -1.221, "energy_above_hull_meV_per_atom": 46, "cohesive_energy_eV_per_atom": 4.12, "band_gap_eV": 0.0, "states_at_fermi_level_per_eV_per_atom": 0.03, "unenhanced_sommerfeld_coefficient_mJ_per_K2_per_mol_of_atoms": 0.08, "density_g_per_cm3": 5.61, "volume_Å3_per_atom": 24.38, "magnetic_order": "none", "formation_energy_with_spin_orbit_eV_per_atom": -1.216, "band_gap_with_spin_orbit_eV": 0.0, "states_at_fermi_level_with_spin_orbit_per_eV_per_atom": 0.04, "dimensions_of_bonding": 3, "is_polar": false, "nearest_neighbours_Å": {"Hf–Se": 2.66, "Na–Se": 2.91, "Sn–Se": 2.92}, "neighbours": {"Na1": "6 Se at 2.91 Å [NaSe₆ octahedron, angles 82 to 98°]", "Na2": "6 Se (4 at 3.08 and 2 at 3.14 Å) [NaSe₆ octahedron, angles 81 to 99°]", "Hf": "6 Se (2 at 2.66 and 4 at 2.73 Å) [HfSe₆ octahedron, angles 86 to 94°]", "Sn": "6 Se at 2.92 Å [SnSe₆ octahedron, angles 81 to 99°]", "Se1": "2 Hf at 2.73 Å, 3 Na (1 at 2.91 and 2 at 3.08 Å) and 1 Sn at 2.92 Å", "Se2": "1 Hf at 2.66 Å, 3 Na (2 at 2.91 and 1 at 3.14 Å) and 2 Sn at 2.92 Å"}, "shortest_distances_of_other_pairs_Å": {"Na–Na": 4.0, "Hf–Hf": 4.0, "Sn–Sn": 4.0}, "lowest_mixture_of_other_formulas": [{"formula": "Na2HfSe3", "space_group": "C2/m", "share_of_atoms": 0.75, "formation_energy_eV_per_atom": -1.529, "structure_is_by_analogy": true}, {"formula": "SnSe", "space_group": "Pnma", "share_of_atoms": 0.25, "formation_energy_eV_per_atom": -0.478, "structure_is_from": "the Materials Project"}], "energy_above_that_mixture_meV_per_atom": 46}, "notes_on_the_results": {"notes": ["The states at the Fermi level are averaged over about 0.1 eV. Its bands overlap so little that this average may be what gives it most of them, so they and the Sommerfeld coefficient are only rough.", "Through its 6 Se, Na1 shares edges with 6 Na, 4 Hf and 2 Sn, and corners with 6 Sn. Through its 6 Se, Na2 shares edges with 6 Na, 2 Hf and 4 Sn, and corners with 6 Hf. Through its 6 Se, Hf shares edges with 6 Na, 2 Hf and 4 Sn, and corners with 6 Na. Through its 6 Se, Sn shares edges with 6 Na, 4 Hf and 2 Sn, and corners with 6 Na.", "No lower state came from starting with parallel spins.", "Any gap is under 0.05 eV, as the valence and conduction bands touch or nearly do.", "With spin–orbit coupling it has no gap, as the valence and conduction bands touch. Without it there is none, as they touch.", "Its bands, in r²SCAN+rVV10, touch or overlap only slightly, and that functional can close a real gap."], "on_the_method": {"known_error": "On compounds with a large volume per atom in our tests, it missed measured formation enthalpies by 0.06 eV per atom and volumes by 1.7% on average. Its competing phases and elements may have used any of our builds. Put on one zero, their energies agreed within 0.13 meV per atom in nine of ten, but about one magnetic run in fifty ended in another state."}}, "run_times": {"relaxation_and_ground_state": ["The learned potential PET-MAD, first guess at the structure, which DFT may not use (8 atoms): 9 s on 4 vCPUs (AMD EPYC).", "r²SCAN+rVV10 single point, 2 runs (8 atoms): 8 s (168 k-points, light settings) and 13 s (54 k-points, spin-polarised) on 4 vCPUs (Intel Xeon).", "r²SCAN+rVV10 single point, 4 runs (8 atoms): from 7 s to 10 s (both of those: 168 k-points, spin-polarised, light settings) on 16 vCPUs (Intel Xeon), summing to 36 s.", "r²SCAN+rVV10 relaxation (8 atoms, 96 k-points, 6 steps): 7 s on 16 vCPUs (AMD EPYC).", "r²SCAN+rVV10 single point with band energies, 4 runs (8 atoms, 240 k-points): from 7 s (bands at 10 k-points) to 24 s (bands at 1,061 k-points) on 16 vCPUs (Intel Xeon), summing to 56 s.", "r²SCAN+rVV10 single point with density of states (8 atoms, 96 k-points, 768-point k-mesh for the density of states): 16 s on 16 vCPUs (Intel Xeon).", "r²SCAN+rVV10+SOC single point with density of states (8 atoms, 96 k-points, 768-point k-mesh for the density of states): 96 s on 16 vCPUs (AMD EPYC).", "r²SCAN+rVV10+SOC single point with band energies (8 atoms, 96 k-points, bands at 12 k-points): 15 s on 16 vCPUs (Intel Xeon).", "Together these used 62 vCPU-minutes."]}}